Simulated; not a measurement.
{"formula": "Gd2Co3Ga9", "space_group": "Cmcm", "property": "orbital make-up of the electronic states", "method": {"name": "r²SCAN, with Löwdin's projections of the states", "program": "our DFT code", "known_error": "In our tests on 61 crystals, our DFT code and VASP agreed within 0.05 eV on a centre and 1 point on a share nine times in ten, but another choice of orbitals often changes a share by 10 to 60% of itself, and typically moves a centre by 0.1 eV, or by 0.3 for an early metal's d and 0.7 for a metal's p."}, "notes": ["Our DFT code projects the states on free atoms' orbitals, made orthogonal by Löwdin's method, and our own script averages over energy, so counts and shares are approximate.", "A shell's centre is the mean energy of the middle 80% of its filled states, over all its element's atoms, and its marks are the means around their 10% and 90% points. Its count includes its share of the bonds, so a formally empty shell has one too.", "r²SCAN puts Gd's filled 4f states about 3 eV too high, and its empty ones too low.", "Energies are from the Fermi level, and states are counted down to −12 eV, or −17 for Gd 5d, Ga 4s and Ga 4p. A shell may have gaps between its marks, so its centre is a mean and needn't be a level. Weight in a distant band can pull a mark far out, and the centre too.", "Densities of states are of both spins, and are converged to about 5%, except beside narrow peaks and in dips. Those at the Fermi level are averaged over about 0.1 eV, so beside a steep edge they take in its tail.", "The rest of the states lies in shells that aren't named, such as most elements' outer s, or in no orbital, as between the atoms. Most metals' empty p shells aren't projected on, so their neighbours' counts and shares take in part of that weight.", "The d shell of Gd is wide enough to take in part of the neighbours' states, so its weight in the filled states and at the Fermi level can be too high.", "These states are calculated without spin–orbit coupling, which would split Gd 4f.", "The remaining notes are on the crystal's structure and ground state.", "r²SCAN puts the magnetic metals Cr, Fe and Co too low in energy beside many of their compounds, so one that has been made can seem unstable, most of all where that element is among its competing phases.", "r²SCAN can choose the wrong magnetic order in a metal."], "caution": "The crystal's structure or ground state is in some doubt; see the notes after the results.", "structure": {"cell": {"a": 12.628, "b": 7.325, "c": 9.415}, "sites": [["Gd", "8g", 0.1647, 0.1672, 0.25], ["Co", "4a", 0, 0, 0], ["Co", "8e", 0.3293, 0, 0], ["Ga", "4c", 0, 0.8764, 0.25], ["Ga", "8f", 0, 0.336, 0.057], ["Ga", "8g", 0.1057, 0.5589, 0.25], ["Ga", "16h", 0.1657, 0.1684, 0.5695]], "relaxed_in": "r²SCAN", "starting_structure": "a calculated one from the Materials Project"}, "values": {"filled_shells": {"Gd 5d": {"electrons_per_atom": 2.5, "centre_eV": -2.77, "lower_mark_eV": -7.2, "upper_mark_eV": -0.5}, "Gd 4f": {"electrons_per_atom": 7.0, "centre_eV": -5.04, "lower_mark_eV": -5.1, "upper_mark_eV": -4.9}, "Co 3d": {"electrons_per_atom": 8.0, "centre_eV": -1.44, "lower_mark_eV": -3.0, "upper_mark_eV": -0.6}, "Ga 4s": {"electrons_per_atom": 1.0, "centre_eV": -6.58, "lower_mark_eV": -10.2, "upper_mark_eV": -2.7}, "Ga 4p": {"electrons_per_atom": 2.1, "centre_eV": -3.65, "lower_mark_eV": -8.6, "upper_mark_eV": -0.8}}, "states_at_the_fermi_level_per_eV_per_atom": 0.35, "mean_states_per_eV_per_atom_in_ranges_from_the_fermi_level": {"−1.5 to 0 eV": 0.99, "−0.3 to 0 eV": 0.47, "0 to 0.3 eV": 0.27, "0 to 1.5 eV": 0.35}, "shares_at_the_fermi_level_percent": {"Co 3d": 43, "Ga 4p": 30, "Gd 5d": 19, "Ga 4s": 4, "Gd 4f": 1, "the rest": 3}, "states_at_the_fermi_level_per_eV_per_atom_of_its_element": {"Gd 5d": 0.47, "Gd 4f": 0.026, "Co 3d": 0.71, "Ga 4s": 0.022, "Ga 4p": 0.16}}, "ground_state": {"method": "r²SCAN", "program": "our DFT code", "energy_above_hull_meV_per_atom": 1, "magnetic_order": "antiferromagnetic", "kind_of_order_is_decided_in_this_method": false}, "notes_on_the_results": {"notes": ["Within 1.5 eV of the Fermi level the density of states, per eV and atom and averaged over about 0.1 eV, is highest (1.71) at −1.15 eV. It stays above half of that from −1.73 to −0.73 eV, which reaches beyond those 1.5 eV. Within 1.5 eV of the Fermi level it is lowest (0.093) at +0.65 eV.", "The remaining notes are on the crystal's structure and ground state.", "The magnetic order is undecided, since the lowest states are too close to rank with confidence."]}, "run_times": {"this_property": ["Our DFT code, r²SCAN single point with density of states (56 atoms, 60 k-points, 378-point k-mesh for the density of states, spin-polarised): 12 min on 16 vCPUs (AMD EPYC)."]}}